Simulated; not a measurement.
{"formula": "RbSbS2", "space_group": "P-1", "property": "point defect", "of": {"defect": "Te on Sb's site", "site": ["Sb", "2i", 0.2843, 0.9877, 0.5868]}, "method": {"name": "HSE06 supercell at one k-point, with the atoms held where r²SCAN+rVV10 left them after a search in PBEsol, and corrected for its size", "program": "VASP 6.6.1, with our DFT code for the band gap and the permittivities, and pydefect 0.10.1 for the correction"}, "notes": ["Charges from +1 to −3 were calculated, in a supercell of 48 atoms whose images lie 10.2 Å apart. There, at one mean-value k-point, away from Γ, VASP relaxed 21 defect structures with PBEsol, and then, with r²SCAN+rVV10, the best at each charge that the defect held. A relaxation stops, often at its first step in the second functional, once it is predicted to gain under 4 meV more in the first or 8 meV in the second, and that gain is counted. One that runs out of steps may have up to 50 meV left. The size correction (after Kumagai and Oba) uses a static permittivity of 6 to 46 by axis. Of two sites it is on the one that is lowest at a charge of +1, by 0.03 eV in PBEsol. Its other charges were started only there, and on another site its levels may differ.", "VASP then ran HSE06 on six of the defect's structures and on the perfect cell, with the atoms held. Those are the states that were stable in r²SCAN or might become so, and the hybrid hasn't tested any other charge. The valence-band top is the perfect cell's highest level, moved by r²SCAN's step from its k-point to the true top, and the gap of 2.7 eV is HSE06's by our DFT code. These values leave out spin–orbit coupling, which hardly changes the ground state's gap.", "Only the nearest neighbours are listed, so longer bonds may be left out.", "The remaining notes are on the crystal's structure and ground state.", "A measured crystal that otherwise matches it is reported with a distortion to a lower symmetry, which the calculated one lacks.", "The gap in r²SCAN+rVV10 is typically 20 to 30% too narrow, by our tests."], "caution": "Some of these results are doubtful; see the notes after them.", "values": {"host_band_gap_eV": 2.69, "stable_charges": null, "transition_levels": [{"charges": "+1/-1", "above_valence_band_eV": 1.43, "below_conduction_band_eV": 1.26}, {"charges": "-1/-3", "above_valence_band_eV": null, "below_conduction_band_eV": null}]}, "structure": {"cell": {"a": 6.45, "b": 6.467, "c": 12.095, "alpha": 101.11, "beta": 99.47, "gamma": 103.97}, "sites": [["Rb", "2i", 0.1702, 0.4361, 0.3466], ["Rb", "2i", 0.2118, 0.8907, 0.0778], ["Sb", "2i", 0.2843, 0.9877, 0.5868], ["Sb", "2i", 0.3051, 0.4161, 0.8463], ["S", "2i", 0.2611, 0.0235, 0.8179], ["S", "2i", 0.2915, 0.3754, 0.6239], ["S", "2i", 0.3056, 0.4226, 0.0922], ["S", "2i", 0.3285, 0.983, 0.3665]], "relaxed_in": "r²SCAN+rVV10", "starting_structure": "a calculated one from the Materials Project"}, "ground_state": {"method": "r²SCAN+rVV10", "program": "our DFT code", "energy_above_hull_meV_per_atom": 0, "magnetic_order": "none"}, "notes_on_the_results": {"notes": ["The study in r²SCAN has these doubts. At a charge of −3, but for the move of the conduction-band bottom to HSE06's, electrons are bound hardly more deeply than in the perfect crystal, if at all, and may lie on the host. So that charge isn't counted. Whether a charge more negative than −1 is stable isn't known, since that turns on an energy that this method can't give. The hybrid ran only on its structures, so a level beside a charge of −3 isn't settled here either.", "As the Fermi level rises through the gap, the defect's charge seems to go from +1 to −1, then −3. (+1/−1) lies 1.43 eV above the valence-band top and 1.26 eV below the conduction-band bottom. It takes more than one electron at once (negative U), and there the charge 0 lies 0.19 eV higher. (−1/−3) isn't settled, and came out 1.98 eV above the valence-band top and 0.71 eV below the conduction-band bottom. It takes more than one electron at once (negative U), and there the charge −2 lies 0.38 eV higher.", "Counting from the valence-band top, the study from r²SCAN+rVV10's energies, in the same gap, has (+1/−1) at 1.36 eV; (−1/−3) at 1.93 eV. Not all of that study's levels are settled.", "At a charge of +1, it has 4 S at 2.35 to 2.71 Å, where Sb had 4 S at 2.42 to 2.79 Å. At a charge of −1, it has 3 S at 2.41 to 2.82 Å, where Sb had 4 S at 2.42 to 2.79 Å (of which 1 S is now 3.52 Å away), and one S atom has moved 0.9 Å away from the defect's site. At a charge of −3, it has 3 S at 2.68 to 3.27 Å and 1 Sb at 3.04 Å, where Sb had 4 S at 2.42 to 2.79 Å (of which 1 S is now 3.47 Å away), and lies 0.3 Å off the site, and one S atom has moved 1.1 Å away from the defect's site.", "HSE06 often makes so wide a gap too narrow, by a few tenths of an eV or, in the widest, by over 2 eV, so levels may lie further from one edge or both than is given, and one just inside the true gap may be missed.", "The remaining notes are on the crystal's structure and ground state.", "Only estimates put some other structures of this formula higher, so one may still be lower. They rest partly on a stored DFT result in our DFT code's r²SCAN, shifted by a fit to the scale of our DFT code's r²SCAN+rVV10, and partly on a structure that a learned potential relaxed, and DFT didn't."], "on_the_method": {"known_error": "Twenty donors' levels were 0.13 eV from measured ones on average, but the eight deeper than 0.1 eV were 0.3 off and the worst 1.2."}}, "run_times": {"this_property": ["Our DFT code, r²SCAN single point (16 atoms, 24 k-points): 12 s on 4 vCPUs (AMD EPYC).", "Our DFT code, r²SCAN single point (16 atoms, 100 k-points): 13 s on 16 vCPUs (AMD EPYC).", "Our DFT code, r²SCAN single point with band energies, 3 runs (16 atoms, 24 k-points): from 10 s (bands at 15 k-points) to 16 s (bands at 109 k-points) on 16 vCPUs (AMD EPYC), summing to 38 s.", "Our DFT code, HSE06 single point with band energies (16 atoms, 24 k-points, bands at 4 k-points): 2.9 min on 32 vCPUs (Intel Xeon).", "Our DFT code, r²SCAN single point with band energies (16 atoms, 50 k-points, bands at 4 k-points): 7 s on 16 vCPUs (AMD EPYC).", "Our DFT code, r²SCAN DFPT Γ-point phonons, permittivity and Born charges with their ground state (16 atoms, 40 k-points, further k-points of its own for the field's response): 43 s on 16 vCPUs (AMD EPYC).", "Our DFT code, r²SCAN DFPT Γ-point phonons with their ground state (16 atoms, 160 k-points): 4.2 min on 16 vCPUs (Intel Xeon).", "pydefect, finite-size charge corrections, 34 runs: 2 to 4 s each on 4 vCPUs, summing to 73 s.", "Its runs, timed or not, include those on the perfect crystal, and the semilocal search for the defect's structures."]}}